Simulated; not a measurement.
{"series": "Responses to fields and strains: Fluorite oxides with 2 Li on cation sites and 3 anion vacancies, in a cell of 32 formula units, stress-free", "what_changes": "the host", "about": "These values are gathered from the members' own records, and the series may have further members that aren't given here. A pair of members is compared in the methods that have both. The methods disagree on it if two put it in opposite orders, each by more than any stated margin, and it's otherwise too close to tell if one is within that margin. Signs are counted likewise. A percentage is null where the mean size is within the margin. Agreement between methods doesn't show that they're right.", "quantities": [{"quantity": "the polar phase's mean static permittivity", "methods_and_checks": ["DFT, for one domain at 0 K, from structures that the learned potential PET-MAD proposed. Each functional has its own relaxations. Against measurements, the static permittivity of stress-free cells in r²SCAN+rVV10 had errors of −31 to +145% (8 values) in HfO2 and its alloys and −11 to +27% (6 values) in ZrO2 and its alloys."], "members": [{"member": "Hf0.5Zr0.5O2", "note": "In every method the polar cell lies 25 to 28% of the way from the pure phase to the tetragonal phase, so its piezoelectric constants can be far from an undistorted one's. The polar phase's ions don't respond linearly to fields of ±1 MV/cm in r²SCAN+rVV10, so its linear values may hold only for much smaller ones.", "r²SCAN+rVV10": 33.1, "r²SCAN": 27.8, "PBEsol": 28.8, "HSE06": 26.6}, {"member": "HfO2", "note": "Its own record lists a doubt. In r²SCAN the polar cell would deform if it were wholly free, so its permittivity is only that of a held cell.", "r²SCAN+rVV10": 23.7, "PBEsol": 25.7, "LDA": 23.6, "HSE06": 22.9}, {"member": "ZrO2", "note": "No value in r²SCAN+rVV10. It distorted past our own limits for counting it as that phase, or changed its variant."}]}, {"quantity": "the polar phase's e33, in C/m²", "methods_and_checks": ["DFT, for one domain at 0 K, from structures that the learned potential PET-MAD proposed. Each functional has its own relaxations. Signs are for an axis along the polarisation, as counted from the fluorite structure. This quantity wasn't checked against measurements in HfO2 or ZrO2."], "members": [{"member": "Hf0.5Zr0.5O2", "note": "In every method the polar cell lies 25 to 28% of the way from the pure phase to the tetragonal phase, so its piezoelectric constants can be far from an undistorted one's. The polar phase's ions don't respond linearly to fields of ±1 MV/cm in r²SCAN+rVV10, so its linear values may hold only for much smaller ones.", "r²SCAN": -0.02, "PBEsol": -0.02, "HSE06": -0.04}, {"member": "HfO2", "note": "Its own record lists a doubt. In r²SCAN the polar cell would deform if it were wholly free.", "PBEsol": -0.52, "LDA": -0.38}, {"member": "ZrO2", "note": "No value in r²SCAN+rVV10. It distorted past our own limits for counting it as that phase, or changed its variant."}]}, {"quantity": "the polar phase's d33 with its plane clamped, in pm/V", "methods_and_checks": ["DFT, for one domain at 0 K, from structures that the learned potential PET-MAD proposed. Each functional has its own relaxations. Signs are for an axis along the polarisation, as counted from the fluorite structure. This quantity wasn't checked against measurements in HfO2 or ZrO2."], "members": [{"member": "Hf0.5Zr0.5O2", "note": "In every method the polar cell lies 25 to 28% of the way from the pure phase to the tetragonal phase, so its piezoelectric constants can be far from an undistorted one's. The polar phase's ions don't respond linearly to fields of ±1 MV/cm in r²SCAN+rVV10, so its linear values may hold only for much smaller ones.", "r²SCAN": 0.01, "PBEsol": 0.01, "HSE06": -0.04}, {"member": "HfO2", "note": "Its own record lists a doubt. In r²SCAN the polar cell would deform if it were wholly free. The polar phase's softest strain has a modulus of 49 GPa in r²SCAN+rVV10, 35 GPa in PBEsol, 66 GPa in LDA and 57 GPa in HSE06, so the constants d that involve it are uncertain.", "PBEsol": -1.15, "LDA": -0.86, "HSE06": -1.06}, {"member": "ZrO2", "note": "No value in r²SCAN+rVV10. It distorted past our own limits for counting it as that phase, or changed its variant."}]}, {"quantity": "the tetragonal phase's mean static permittivity", "methods_and_checks": ["DFT, for one domain at 0 K, from structures that the learned potential PET-MAD proposed. Each functional has its own relaxations. Against measurements, the static permittivity of stress-free cells in r²SCAN+rVV10 had errors of −31 to +145% (8 values) in HfO2 and its alloys and −11 to +27% (6 values) in ZrO2 and its alloys."], "members": [{"member": "Hf0.5Zr0.5O2", "note": "In r²SCAN+rVV10 it's nearer to the cubic phase than to the tetragonal one. In every method the tetragonal cell has distorted with the cell's own period, and only 32 to 59% of the Hf and Zr that could have eight bonds keep them. That can halve its permittivity. In r²SCAN+rVV10 the tetragonal cell would deform if it were wholly free, so its permittivity is only that of a held cell. The other methods weren't tested for that. The tetragonal phase's atoms moved further after its cell was relaxed, which leaves a stress of 0.4 GPa in LDA.", "PBEsol": 28.7, "LDA": 39.0, "HSE06": 38.1}, {"member": "HfO2", "note": "In every method the tetragonal cell has distorted with the cell's own period, and only 48% of the Hf and Zr that could have eight bonds keep them. That can halve its permittivity.", "r²SCAN+rVV10": 34.3, "r²SCAN": 27.9, "PBEsol": 28.6, "LDA": 34.4}, {"member": "ZrO2", "note": "In r²SCAN, PBEsol, LDA and HSE06 the tetragonal cell has distorted with the cell's own period, and only 43 to 53% of the Hf and Zr that could have eight bonds keep them. That can halve its permittivity. The other methods are in a less distorted form. The tetragonal phase's ions don't respond linearly to fields of ±1 MV/cm in r²SCAN+rVV10, so its linear values may hold only for much smaller ones.", "r²SCAN+rVV10": 37.4, "r²SCAN": 33.5, "PBEsol": 32.0, "LDA": 29.9, "HSE06": 30.5}]}, {"quantity": "the monoclinic phase's mean static permittivity", "methods_and_checks": ["DFT, for one domain at 0 K, from structures that the learned potential PET-MAD proposed. Each functional has its own relaxations. Against measurements, the static permittivity of stress-free cells in r²SCAN+rVV10 had errors of −31 to +145% (8 values) in HfO2 and its alloys and −11 to +27% (6 values) in ZrO2 and its alloys."], "members": [{"member": "Hf0.5Zr0.5O2", "r²SCAN+rVV10": 17.6, "r²SCAN": 18.0, "PBEsol": 18.5, "LDA": 17.5, "HSE06": 17.4}, {"member": "HfO2", "r²SCAN+rVV10": 16.3, "r²SCAN": 16.7, "PBEsol": 17.2, "LDA": 16.4, "HSE06": 16.2}, {"member": "ZrO2", "r²SCAN+rVV10": 18.7, "r²SCAN": 19.1, "PBEsol": 19.5, "LDA": 18.4, "HSE06": 18.5}], "agreement": {"margin": 0.2, "all methods": {"on_each_member's_sign": {"agree": 3, "disagree": 0}, "on_each_pair's_order": {"agree": 3, "disagree": 0}}, "r²SCAN against r²SCAN+rVV10": {"on_each_member's_sign": {"agree": 3, "disagree": 0}, "on_each_pair's_order": {"agree": 3, "disagree": 0}, "mean_difference": 0.4, "mean_absolute_difference_as_percent_of_the_mean_size": 2.3, "mean_absolute_difference_in_changes_between_members_as_percent_of_their_mean_size": 0.0}, "PBEsol against r²SCAN+rVV10": {"on_each_member's_sign": {"agree": 3, "disagree": 0}, "on_each_pair's_order": {"agree": 3, "disagree": 0}, "mean_difference": 0.867, "mean_absolute_difference_as_percent_of_the_mean_size": 4.9, "mean_absolute_difference_in_changes_between_members_as_percent_of_their_mean_size": 4.2}, "LDA against r²SCAN+rVV10": {"on_each_member's_sign": {"agree": 3, "disagree": 0}, "on_each_pair's_order": {"agree": 3, "disagree": 0}, "mean_difference": -0.1, "mean_absolute_difference_as_percent_of_the_mean_size": 1.0, "mean_absolute_difference_in_changes_between_members_as_percent_of_their_mean_size": 16.7}, "HSE06 against r²SCAN+rVV10": {"on_each_member's_sign": {"agree": 3, "disagree": 0}, "on_each_pair's_order": {"agree": 3, "disagree": 0}, "mean_difference": -0.167, "mean_absolute_difference_as_percent_of_the_mean_size": 1.0, "mean_absolute_difference_in_changes_between_members_as_percent_of_their_mean_size": 4.2}}}]}